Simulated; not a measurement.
{"formula": "ScMg2Au", "space_group": "F-43m", "property": "relaxed structure and formation energy", "method": {"name": "r²SCAN", "program": "our DFT code", "known_error": "On alloys and other crystals with few anions or none in our tests, it missed measured formation enthalpies by 0.05 eV per atom and volumes by 1.5% on average. Its competing phases and elements may have used any of our builds. Put on one zero, their energies agreed within 0.13 meV per atom in nine of ten, but about one magnetic run in fifty ended in another state."}, "notes": ["A learned potential took the relaxation's first steps, and DFT finished it. No distortion of lower symmetry was looked for, except any that an order of spins or orbitals brings, so the crystal may be unstable against one.", "The values with spin–orbit coupling rest on a further run, with no atom moved. All the others leave it out. In our tests on six compounds, our DFT code and VASP differed by 0.01 eV per atom on average in the coupling's effect on the formation energy.", "The hull is built from a list of measured and predicted phases of these elements, in the same method. Most of those were relaxed by a learned potential and then loosely by DFT, which in a few left the potential's cell as it was.", "In our tests the cohesive energies of 22 transition metals missed by 0.4 eV per atom on average, and a compound carries its elements' errors in proportion.", "The states at the Fermi level are averaged over about 0.1 eV.", "A label such as Mg1 counts that element's sites, in the structure's order.", "The formation energy is relative to hcp Sc (ferromagnetic in r²SCAN, unlike the real metal; the moments lower that metal by about 40 meV per Sc atom), hcp Mg and fcc Au.", "Our list of phases has no other structure of this formula, so none was compared."], "structure": {"cell": {"a": 6.742}, "sites": [["Sc", "4a", 0, 0, 0], ["Mg", "4b", 0.5, 0.5, 0.5], ["Mg", "4c", 0.25, 0.25, 0.25], ["Au", "4d", 0.75, 0.75, 0.75]], "relaxed_in": "r²SCAN", "before_relaxation": {"source": "a calculated one from the Open Quantum Materials Database", "space_group": "F-43m", "cell": {"a": 6.748}, "sites": [["Sc", "4a", 0, 0, 0], ["Mg", "4b", 0.5, 0.5, 0.5], ["Mg", "4c", 0.25, 0.25, 0.25], ["Au", "4d", 0.75, 0.75, 0.75]]}}, "values": {"formation_energy_eV_per_atom": -0.45, "energy_above_hull_meV_per_atom": 52, "cohesive_energy_eV_per_atom": 3.17, "band_gap_eV": 0.0, "states_at_fermi_level_per_eV_per_atom": 0.42, "unenhanced_sommerfeld_coefficient_mJ_per_K2_per_mol_of_atoms": 1.0, "density_g_per_cm3": 6.3, "volume_Å3_per_atom": 19.15, "magnetic_order": "none", "formation_energy_with_spin_orbit_eV_per_atom": -0.471, "band_gap_with_spin_orbit_eV": 0.0, "states_at_fermi_level_with_spin_orbit_per_eV_per_atom": 0.49, "dimensions_of_bonding": 3, "is_polar": false, "nearest_neighbours_Å": {"Mg–Au": 2.92, "Mg–Mg": 2.92, "Sc–Mg": 2.92}, "neighbours": {"Sc": "10 Mg (4 at 2.92 and 6 at 3.37 Å) and 4 Au at 2.92 Å", "Mg1": "4 Mg at 2.92 Å, 4 Au at 2.92 Å and 6 Sc at 3.37 Å", "Mg2": "4 Sc at 2.92 Å, 4 Mg at 2.92 Å and 6 Au at 3.37 Å", "Au": "10 Mg (4 at 2.92 and 6 at 3.37 Å) and 4 Sc at 2.92 Å"}, "lowest_mixture_of_other_formulas": [{"formula": "ScMg4Au", "space_group": "Cmmm", "share_of_atoms": 0.5, "formation_energy_eV_per_atom": -0.337, "structure_is_by_analogy": true}, {"formula": "ScMgAu", "space_group": "Pnma", "share_of_atoms": 0.5, "formation_energy_eV_per_atom": -0.667, "structure_is_from": "OQMD"}], "energy_above_that_mixture_meV_per_atom": 52}, "notes_on_the_results": {"notes": ["No lower state came from starting with parallel or opposed spins."]}, "run_times": {"relaxation_and_ground_state": ["The learned potential PET-MAD, first guess at the structure, which DFT may not use (4 atoms): 15 s on 4 vCPUs (AMD EPYC).", "Our DFT code, r²SCAN single point, 8 runs: from 4 s (4 atoms, 432 k-points, spin-polarised, light settings) to 13 s (8 atoms, 256 k-points, spin-polarised, light settings) on 4 vCPUs (AMD EPYC), summing to 51 s.", "Our DFT code, r²SCAN relaxation, 2 runs (4 atoms, 4 steps): 6 s (8×8×8 k-mesh) and 14 s (14×14×14 k-mesh) on 4 vCPUs (AMD EPYC).", "Our DFT code, r²SCAN single point with band energies (4 atoms, 8×8×8 k-mesh, bands at 108 k-points): 8 s on 4 vCPUs (AMD EPYC).", "Our DFT code, r²SCAN single point with density of states (4 atoms, 12×12×12 k-mesh): 7 s on 4 vCPUs (AMD EPYC).", "Our DFT code, r²SCAN+SOC single point with density of states (4 atoms, 12×12×12 k-mesh): 9 s on 16 vCPUs (AMD EPYC).", "Together these used 9.1 vCPU-minutes."]}}